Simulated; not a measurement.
{"formula": "Ba4PdO6", "space_group": "R-3c", "property": "Seebeck coefficient against doping and temperature", "of": {"carriers": "holes"}, "method": {"name": "Boltzmann equation at a constant relaxation time, on r²SCAN's bands with spin–orbit coupling", "program": "The DFT code and BoltzTraP2 26.3.1", "known_error": "In our only tests with gaps over 1 eV in r²SCAN, on three oxides and TiCoSb, whose gaps reach 2.2 eV, it fell short of all 14 measured coefficients, typically by a third."}, "notes": ["BoltzTraP2 interpolated the bands from 93 k-points that symmetry leaves distinct, and misses further points near the edges by about 1 meV.", "Each mass is that of one parabolic band with as many holes and the same conductivity or Seebeck coefficient.", "The values without an axis are for grains of all orientations side by side.", "While one sign of carrier conducts, the coefficient depends on how the relaxation time changes with energy, and not on its length. The second set of values has scattering in proportion to the density of states, which in doped crystals missed measurements by more, nearly always falling short, and sometimes had the wrong sign.", "The highest power factor is sought among the dopings of 10¹⁷ to 10²¹ per cm³ that give the coefficient the carriers' own sign, and leave the Fermi level within 0.5 eV of the gap.", "Doping only moves the Fermi level in the static crystal's bands, which is crude at 10²¹ per cm³. Phonon drag and polarons are left out, and whether the crystal can be so doped or so heated isn't calculated.", "The remaining notes are on the crystal's structure and ground state.", "In our tests on compounds of Rh, Ir, Pd, Pt or Au with oxygen or a halogen, the gap in r²SCAN was typically 30 to 50% narrower than HSE06's, which may itself be too wide."], "caution": "Some of these results are doubtful; see the notes after them.", "values": {"net_doping_per_cm3": [1e+18, 1e+19, 1e+20, 1e+21], "seebeck_coefficient_microvolt_per_K": {"300 K": [539, 343, 160, 53], "600 K": [642, 444, 253, 105], "900 K": [714, 516, 322, 152]}, "seebeck_coefficient_with_scattering_by_density_of_states_microvolt_per_K": {"300 K": [483, 287, 111, -3], "600 K": [573, 375, 184, 22], "900 K": [635, 437, 242, 62]}, "seebeck_coefficient_by_axis_microvolt_per_K": {"a": {"300 K": [538, 342, 159, 37], "600 K": [633, 435, 242, 87], "900 K": [700, 502, 307, 136]}, "c": {"300 K": [541, 344, 162, 70], "600 K": [653, 455, 265, 122], "900 K": [729, 532, 337, 167]}}, "conductivity_over_relaxation_time_1e18_per_ohm_m_s": {"300 K": [0.019, 0.19, 1.8, 13], "600 K": [0.015, 0.15, 1.4, 10], "900 K": [0.011, 0.11, 1.0, 7.8]}, "conductivity_over_relaxation_time_by_axis_1e18_per_ohm_m_s": {"a": {"300 K": [0.016, 0.16, 1.5, 10], "600 K": [0.013, 0.13, 1.2, 7.7], "900 K": [0.0084, 0.083, 0.8, 5.7]}, "c": {"300 K": [0.024, 0.24, 2.3, 19], "600 K": [0.02, 0.2, 1.9, 15], "900 K": [0.015, 0.15, 1.5, 12]}}, "undoped_seebeck_coefficient_microvolt_per_K": {"900 K": 436}, "undoped_seebeck_coefficient_with_scattering_by_density_of_states_microvolt_per_K": {"900 K": 853}, "undoped_seebeck_coefficient_by_axis_microvolt_per_K": {"a": {"900 K": 369}, "c": {"900 K": 515}}, "undoped_conductivity_over_relaxation_time_1e18_per_ohm_m_s": {"900 K": 0.00036}, "undoped_conductivity_over_relaxation_time_by_axis_1e18_per_ohm_m_s": {"a": {"900 K": 0.00029}, "c": {"900 K": 0.00049}}, "undoped_carriers_of_each_sign_per_cm3": {"900 K": 2.5e+16}, "fermi_level_below_the_valence_band_top_eV": {"300 K": [-0.1, -0.04, 0.04, 0.2], "600 K": [-0.26, -0.14, -0.01, 0.16], "900 K": [-0.46, -0.28, -0.1, 0.11]}, "conductivity_mass_in_electron_masses": {"300 K": [1.5, 1.5, 1.6, 2.2], "600 K": [1.9, 1.9, 1.9, 2.7], "900 K": [2.7, 2.7, 2.8, 3.6]}, "seebeck_mass_in_electron_masses": {"300 K": [1.4, 1.4, 1.4, 1.8], "600 K": [1.6, 1.6, 1.6, 1.9], "900 K": [1.8, 1.8, 1.9, 2.1]}, "highest_power_factor_over_relaxation_time_1e10_W_per_m_K2_s": {"300 K": 4.6, "600 K": 12, "900 K": 18}, "doping_at_that_power_factor_per_cm3": {"300 K": 1e+20, "600 K": 5e+20, "900 K": 8e+20}, "seebeck_coefficient_at_that_power_factor_microvolt_per_K": {"300 K": 139, "600 K": 145, "900 K": 164}, "gap_of_these_bands_eV": 1.66}, "structure": {"cell": {"a": 10.224, "c": 12.706}, "sites": [["Ba", "6a", 0, 0, 0.25], ["Ba", "18e", 0.3698, 0, 0.25], ["Pd", "6b", 0, 0, 0], ["O", "36f", 0.0216, 0.1766, 0.4058]], "relaxed_in": "r²SCAN", "starting_structure": "a calculated one from the Materials Project"}, "ground_state": {"method": "r²SCAN", "program": "dft", "energy_above_hull_meV_per_atom": 0, "magnetic_order": "none"}, "notes_on_the_results": {"notes": ["The bands have a gap of 1.66 eV, against a gap of 1.66 eV without spin–orbit coupling.", "Within 0.3 eV of their top, the valence bands have maxima at Γ (one valley) and at a point near k = (0, 0.52, 0.18) (6 valleys, 0.29 eV lower). Here k is in the reciprocal axes of the conventional cell. Valleys with a barrier of under 15 meV between them count as one.", "The undoped values hang on the gap, and the coefficient above all on the assumption that electrons and holes have the same relaxation time. At 900 K they hold only for a perfect crystal, since a real one's defects can outnumber so few carriers. At 900 K the coefficient can be tens of μV/K off, since the sums count no state over 18 kT from the Fermi level. At 300 and 600 K the gap is too wide for the sums to give them."]}, "run_times": {"this_property": ["r²SCAN+SOC single point with band energies, 3 runs (22 atoms, 32 k-points): from 17 s (bands at 16 k-points) to 60 s (bands at 103 k-points) on 16 vCPUs, summing to 94 s.", "BoltzTraP2, band interpolation and Boltzmann transport (22 atoms, 18 bands, 93 irreducible k-points): 4 s on 4 vCPUs (AMD EPYC).", "BoltzTraP2, band interpolation and search for valleys (22 atoms, 18 bands, 93 irreducible k-points): 2 s on 4 vCPUs (AMD EPYC).", "Together these used 25 vCPU-minutes."]}}